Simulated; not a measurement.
{"formula": "CuZn2InSe4", "space_group": "I-42m", "property": "Bader charges", "method": {"name": "r²SCAN, with Bader's analysis of the density", "program": "our DFT code", "known_error": "In our tests on over 100 crystals, our DFT code's and VASP's mean charges of an element differed by 0.01 e in the median, and by about 0.3 e at most, in perchlorates, where our DFT code's match a calculation with all the electrons."}, "notes": ["A Bader charge is not an oxidation state: in a salt it's usually smaller, and in an alloy it also counts how the atoms share the space.", "Our own script averages the atoms' charges, and gives any maximum of the density on a bond between two like atoms of a non-metal or metalloid to those atoms.", "The remaining notes are on the crystal's structure and ground state.", "r²SCAN puts Cu's and Ag's filled d levels too high, so such a compound's gap is typically 0.6 to 1.1 eV too narrow, and can close."], "structure": {"cell": {"a": 5.734, "c": 11.498}, "sites": [["Cu", "2a", 0, 0, 0], ["Zn", "4d", 0, 0.5, 0.25], ["In", "2b", 0, 0, 0.5], ["Se", "8i", 0.2356, 0.2356, 0.1284]], "relaxed_in": "r²SCAN", "starting_structure": "a calculated one from the Materials Project"}, "values": {"mean_charges_e": {"Cu": 0.42, "Zn": 0.82, "In": 1.13, "Se": -0.8}, "mean_basin_volumes_Å3": {"Cu": 15.5, "Zn": 14.9, "In": 20.8, "Se": 30.7}}, "ground_state": {"method": "r²SCAN", "program": "our DFT code", "energy_above_hull_meV_per_atom": 5, "magnetic_order": "none"}, "run_times": {"this_property": ["Our DFT code, r²SCAN single point with Bader charges (8 atoms, 200 k-points): 19 s on 4 vCPUs (Intel Xeon)."]}}